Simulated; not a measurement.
{"formula": "K(IF5)2(HF2)", "space_group": "I4/mcm", "property": "band gap under pressure", "method": {"name": "r²SCAN, from cells of slightly less and more volume with the shape and atoms relaxed, at 0 K", "program": "dft", "known_error": "In our tests of r²SCAN on nine mostly stiff crystals without moments, the gap's dE/d ln V was on average 1.0 eV from the measured one and its dE/dP 7 meV per GPa, though a soft crystal's error per GPa can be many times that."}, "notes": ["The slopes leave out spin–orbit coupling, which can change them.", "The remaining notes are on the crystal's structure and ground state.", "The gap of a halide in r²SCAN is typically 25 to 35% too narrow, by our tests.", "With spin–orbit coupling a gap in r²SCAN is usually too narrow, so it needn't be nearer the real one than the gap without."], "caution": "Some of these results are doubtful; see the notes after them.", "structure": {"cell": {"a": 9.812, "c": 10.586}, "sites": [["K", "4a", 0, 0, 0.25], ["H", "4b", 0, 0.5, 0.25], ["I", "8h", 0.157, 0.657, 0], ["F", "8g", 0, 0.5, 0.1422], ["F", "8h", 0.2907, 0.7907, 0], ["F", "32m", 0.0834, 0.2215, 0.3749]], "relaxed_in": "r²SCAN", "starting_structure": "a measured one from the Crystallography Open Database"}, "values": {"gap_slope_with_pressure_meV_per_GPa": -32.9, "gap_slope_with_log_volume_eV": 0.71, "least_direct_gap_slope_with_log_volume_eV": 0.71, "hydrostatic_bulk_modulus_GPa": 21.5}, "ground_state": {"method": "r²SCAN", "program": "dft", "energy_above_hull_meV_per_atom": 0, "band_gap_eV": 5.36, "band_gap_with_spin_orbit_eV": 5.17, "magnetic_order": "none"}, "notes_on_the_results": {"notes": ["With 2% less and more volume (steps of 0.02 in ln V), and the shape and atoms relaxed, the pressure changes by +0.46 and −0.40 GPa, which is a bulk modulus of 21.5 GPa. Each 1% of volume changes a by 0.40% and c by 0.20%.", "The r²SCAN gap changes by −14 meV when squeezed and by +14 meV when stretched, so dE/d ln V is 0.71 eV and dE/dP is −32.9 meV per GPa.", "The gap stays direct, so the least direct gap has nearly the same slope.", "Its elastic constants give a hydrostatic bulk modulus of 19.7 GPa instead, so the modulus and any slopes are rough.", "A slope of under 1 eV in the volume is within the method's error, so even its sign is unsure."]}, "run_times": {"this_property": ["r²SCAN relaxation in a fixed cell, 5 runs (32 atoms, 72 k-points): from 13 s (2 steps) to 21 s (6 steps) on 16 vCPUs (AMD EPYC), summing to 79 s.", "r²SCAN single point with band energies, 3 runs (32 atoms, 3×3×3 k-mesh, bands at 28 k-points): 11 to 14 s each on 16 vCPUs (AMD EPYC), summing to 37 s.", "Together these used 31 vCPU-minutes."]}}